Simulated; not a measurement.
{"material": "amorphous Ge₃₆Te₃₅Se₂₉", "nominal_atomic_percent": {"Ge": 36.0, "Se": 29.0, "Te": 35.0}, "how_its_cells_were_made": "A learned potential (a NEP) cooled 6 melts of about 100 atoms (starting temperature 1200 K) at 0.7 K/ps, under 0.3 GPa, and another, PET-MAD, annealed them. VASP, in r²SCAN+rVV10 without spin, then relaxed each glass's atoms and volume at 0 K. The melts were cooled under a load, which was chosen to bring six trial glasses near their measured densities. So fast a quench leaves more disorder than a real glass has, and the composition may really crystallise or unmix.", "cell": "Number 4 of 6. One cell's values scatter about the glass's.", "atoms_in_the_cell": {"Ge": 36, "Se": 29, "Te": 35}, "structure": {"method": "A learned potential's quench, last relaxed in r²SCAN+rVV10 by our DFT code.", "cubic_cell_side_angstrom": 14.628, "positions_angstrom": {"Ge": [[9.29, 10.99, 5.76], [2.45, 12.25, 8.47], [4.44, 13.18, 11.53], [12.77, 4.29, 6.85], [9.13, 12.86, 8.67], [3.41, 7.81, 13.04], [1.19, 10.09, 8.05], [12.61, 9.12, 13.06], [12.77, 12.07, 6.98], [3.27, 4.57, 11.15], [8.63, 13.15, 3.0], [5.84, 12.93, 9.54], [4.43, 8.55, 1.29], [1.98, 2.12, 0.76], [4.13, 1.97, 7.09], [0.11, 12.01, 13.96], [6.63, 4.37, 5.03], [6.85, 13.21, 14.28], [12.63, 0.35, 8.95], [8.21, 14.51, 7.0], [10.53, 5.96, 14.04], [11.31, 12.73, 11.98], [0.21, 5.03, 2.25], [14.43, 7.26, 5.61], [5.84, 7.72, 3.85], [9.12, 6.39, 10.85], [6.42, 5.69, 8.99], [1.2, 10.37, 3.85], [9.87, 2.52, 6.62], [12.49, 7.88, 1.98], [10.0, 13.66, 13.86], [13.98, 2.44, 5.57], [4.69, 2.09, 3.32], [4.38, 1.51, 0.1], [1.77, 12.92, 1.87], [2.14, 13.89, 6.58]], "Se": [[0.1, 7.27, 1.43], [3.27, 11.49, 3.03], [13.5, 9.83, 7.8], [0.47, 5.15, 4.66], [2.19, 13.0, 10.75], [13.85, 13.0, 9.08], [6.36, 9.5, 2.34], [6.49, 0.41, 8.7], [5.38, 7.23, 14.2], [8.77, 7.24, 13.12], [4.19, 14.54, 5.59], [2.42, 4.32, 1.7], [11.81, 9.72, 0.58], [8.07, 0.2, 13.01], [4.65, 11.43, 8.1], [2.21, 13.12, 14.18], [10.54, 14.3, 10.22], [2.57, 9.35, 0.07], [0.14, 10.07, 12.54], [10.71, 6.32, 1.79], [10.37, 10.94, 7.93], [13.58, 6.42, 7.65], [8.79, 12.04, 0.58], [1.96, 5.97, 12.61], [14.32, 11.68, 1.67], [7.16, 7.7, 9.98], [7.22, 5.86, 3.24], [7.76, 11.74, 10.25], [3.61, 7.29, 3.14]], "Te": [[3.84, 5.36, 8.69], [12.72, 6.54, 12.69], [7.22, 1.93, 4.39], [11.98, 0.63, 6.42], [5.57, 3.64, 1.14], [6.18, 8.47, 6.28], [0.33, 12.68, 5.14], [13.54, 13.93, 12.62], [12.55, 8.77, 4.47], [10.86, 10.23, 11.45], [13.13, 3.28, 1.48], [7.1, 12.36, 5.77], [5.49, 11.34, 13.07], [11.01, 4.34, 4.91], [10.31, 0.75, 2.86], [1.2, 0.66, 2.8], [11.07, 3.8, 8.86], [9.83, 3.43, 13.68], [8.86, 8.44, 5.53], [5.02, 1.02, 12.2], [7.48, 3.87, 10.57], [3.97, 8.95, 10.77], [1.39, 8.33, 9.94], [5.32, 14.18, 1.6], [1.86, 2.37, 11.15], [13.41, 2.59, 10.11], [8.11, 5.15, 7.04], [1.3, 1.6, 7.44], [11.93, 0.06, 0.68], [0.05, 2.76, 13.74], [5.59, 4.47, 12.44], [4.03, 4.1, 5.17], [10.87, 11.85, 3.89], [8.54, 2.74, 1.44], [2.16, 8.73, 5.98]]}}, "density": {"method": "The volume that VASP's r²SCAN+rVV10 gave after the learned potential's quench.", "known_error": "It was about 4% under the measured density in 32 chalcogenide glasses and films.", "g_per_cm3": 4.97}, "thermal_conductivity": {"method": "Calculated by the harmonic theory of Allen and Feldman, in r²SCAN+rVV10 without spin, by our plane-wave PAW DFT code. That relaxed the cell's atoms again at its volume, to 0.003 eV/Å, and found its force constants by perturbation theory, at 300 eV and Γ. They were interpolated to 4×4×4 wavevectors, with the long-ranged forces of the Born charges. A mode's diffusivity sums its couplings to the others by the heat flux, and we gave that sum's delta function a Gaussian's standard deviation of 0.35 meV, which is four spacings of the lower half of the modes. The modes have Bose–Einstein statistics, and the structure is frozen at every temperature. Anharmonicity, the long free paths of sound waves, any electrons' heat and a film's interfaces are left out.", "known_error": "It usually reads low, and it failed its check on changes. For about 35 chalcogenide glasses and films at room temperature, it gave a median of about 0.75 of the measured value, and 0.6 to 1.15 for eight in ten. Most bulk selenides read about 0.7, as did Ge₂Sb₂Te₅, the best-measured film, while one laboratory's films and two Te-rich glasses mostly read high. It followed the changes among bulk Ge–Ga–Se glasses, but among like tellurides it did worse than assuming none. Other temperatures are unchecked, and many such glasses soften or crystallise below 600 K.", "at_300_k_w_per_m_k": 0.145, "along_x_y_and_z_at_300_k_w_per_m_k": [0.141, 0.142, 0.152], "by_temperature_w_per_m_k": {"100 K": 0.133, "150 K": 0.14, "200 K": 0.143, "250 K": 0.144, "300 K": 0.145, "400 K": 0.146, "500 K": 0.146, "600 K": 0.146}}, "dielectric_response": {"method": "Perturbation theory in r²SCAN+rVV10 by our DFT code, on one shifted k-point, with the ions' part from the harmonic modes at Γ. One soft mode can dominate that part in a cell.", "known_error": "These weren't checked against measurements, and defect levels in a quenched cell's gap can inflate them. In 99 chalcogenide cells the electronic constant was a median 6% above that of a method in VASP, and the static one 9%. In this cell, the program warned that the k-points may be too few for this response.", "electronic_dielectric_constant": 12.4, "static_dielectric_constant": 30.4, "mean_born_charges_e": {"Ge": 2.23, "Se": -1.65, "Te": -0.93}}, "run_times": ["r²SCAN+rVV10 relaxation, perturbation theory with a field and Allen–Feldman sums in our DFT code (100 atoms): 1,212 s on 16 vCPUs (AMD EPYC)."]}